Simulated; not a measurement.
{"formula": "Co2Ni3", "space_group": "I4/mmm", "property": "electric field gradients and quadrupole couplings", "method": {"name": "r²SCAN", "program": "our DFT code", "known_error": "In our tests on 74 crystals, none a known magnet or with a U, 83 quadrupole couplings lay typically 10% from the measured ones, but small ones can be far off, and in four salts with nearly degenerate d orbitals Fe's Mössbauer splittings were mostly 1.6 to 3 times too large."}, "notes": ["The gradients are for atoms at rest. Vzz is the tensor's principal value of largest size. A coupling is the size of eQVzz/h, for the isotope's tabulated quadrupole moment Q (Stone, IAEA, INDC(NDS)-0833, 2021). A site's number counts its element's sites in the structure's order.", "The gradients are those of the magnetic state, whose order, uneven filling of the orbitals or slight distortion can give a site a gradient or an asymmetry that the structure's symmetry forbids. Where it makes a site's atoms differ, the largest is given. An NQR line leaves out the hyperfine field of that order, which would split it.", "The remaining notes are on the crystal's structure and ground state.", "r²SCAN puts the magnetic metals Cr, Fe and Co too low in energy beside many of their compounds, so one that has been made can seem unstable, most of all where that element is among its competing phases.", "r²SCAN can give a metal moments that are too large, or that the real one lacks, and can choose the wrong order."], "caution": "Some of these results are doubtful; see the notes after them.", "values": {"sites": {"Co": {"Vzz_1e21_V_per_m2": -2.24, "asymmetry": 0.0, "Vzz_axis": "along c", "isotope": "59Co", "quadrupole_coupling_size_MHz": 22.8, "highest_NQR_line_MHz": 4.88}, "Ni1": {"Vzz_1e21_V_per_m2": -1.02, "asymmetry": 0.0, "isotope": "61Ni", "quadrupole_coupling_size_MHz": 4.01, "highest_NQR_line_MHz": 2.01}, "Ni2": {"Vzz_1e21_V_per_m2": -0.26, "asymmetry": 0.0, "isotope": "61Ni", "quadrupole_coupling_size_MHz": 1.01, "highest_NQR_line_MHz": 0.504}}}, "structure": {"cell": {"a": 2.442, "c": 17.765}, "sites": [["Co", "4e", 0, 0, 0.3991], ["Ni", "2a", 0, 0, 0], ["Ni", "4e", 0, 0, 0.2]], "relaxed_in": "r²SCAN", "starting_structure": "a calculated one from the Alexandria database"}, "ground_state": {"method": "r²SCAN", "program": "our DFT code", "energy_above_hull_meV_per_atom": 8, "magnetic_order": "ferromagnetic"}, "notes_on_the_results": {"notes": ["By Löwdin's projections, Co's d orbitals hold 7.73 electrons, and dxy + dx²−y² − (dxz + dyz)/2 − dz² is −0.07, with z along the axis of Vzz. These counts move charge from anions to cations, so they compare only between sites with like neighbours, and to about 0.03 electron. A positive imbalance makes Vzz more positive, but uneven p orbitals, which aren't counted, often outweigh it.", "The gradient at Ni1 and Ni2 is less sure than the known error says. In our repeats of gradients over 0.3 × 10²¹ V/m² that passed our other checks, our DFT code's and VASP's sizes differed by over a quarter at 17 of 48 sites of Ni and 12 of 44 of Ir, against 4% of all others.", "At Ni1 and Ni2, a coarser mesh of k-points may change the gradient by up to a quarter, or by 0.04 × 10²¹ V/m² where it is small."]}, "run_times": {"this_property": ["Our DFT code, r²SCAN single point with electric field gradients (5 atoms, 7,776 k-points, spin-polarised): 54 s on 16 vCPUs (AMD EPYC).", "Our DFT code, r²SCAN single point with electric field gradients (5 atoms, 3,888 k-points, spin-polarised): 1.7 min on 4 vCPUs (AMD EPYC).", "Our DFT code, r²SCAN single point (5 atoms, 1,600 k-points, spin-polarised): 47 s on 4 vCPUs (AMD EPYC).", "Together these used 24 vCPU-minutes."]}}